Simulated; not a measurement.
{"formula": "Na4MnPu3S8", "space_group": "R-3m", "property": "magnetic ground state among collinear orders", "method": {"name": "r²SCAN", "program": "dft", "known_error": "On compounds of Ce, Yb and the actinides in our tests, it told rightly whether a magnet has a net moment or is an antiferromagnet in 29 of 41, and gave moments to 30 of 43 that have no magnetic order."}, "notes": ["The moments are spins alone, and a site's is that within a sphere whose radius is about 0.4 of its atom's shortest bond.", "A label such as S1 counts that element's sites, in the structure's order.", "The values with spin–orbit coupling rest on a further run, with no atom moved and the spins started along c. All the others leave it out. A small change in an actinide's spin doesn't show that the coupling matters little.", "The polarisation is averaged over about 0.1 eV.", "A partly filled 5f shell has several states in r²SCAN, and a calculation can end in one that is up to 0.1 eV per atom above the lowest, with another gap and another ranking of the magnetic orders.", "The moments on plutonium are the spins alone, without the orbital moment, which opposes the spin and is usually as large or larger. The real moments on plutonium, and their order, may be quite different, or they may vanish. With five 5f electrons plutonium's real moment is about 1 μB at most, and with six it is zero, so a larger spin here doesn't mean a larger real moment.", "Without a U, r²SCAN can turn an insulating sulfide or selenide with moments into a metal, as r²SCAN did GaV₄S₈ in our tests, though most such metals had no gap in HSE06 either.", "r²SCAN can give a metal moments that are too large, or that the real one lacks, and can choose the wrong order."], "caution": "Some of these results are doubtful; see the notes after them.", "values": {"magnetic_order": "ferrimagnetic", "kind_of_order_is_decided_in_this_method": false, "net_moment_μB_per_formula_unit": 9.0, "magnetisation_T": 0.29, "site_moments_μB": {"Mn": -4.44, "Pu": 4.48, "S1": -0.08, "S2": -0.09}, "spin_polarisation_at_fermi_level_percent": 100, "whole_band_gap_of_the_insulating_spin_eV": 2.34, "with_spin_orbit": {"sizes_of_spin_moments_μB": {"Mn": 4.44, "Pu": 4.3}, "net_spin_moment_μB_per_formula_unit": 8.56}, "without_it_on_the_same_k_points": {"sizes_of_spin_moments_μB": {"Mn": 4.44, "Pu": 4.48}, "net_spin_moment_μB_per_formula_unit": 9.0}, "list_of_orders": [{"order": "spins opposed in all of the Mn–Pu pairs at 3.98 Å and none at 6.97 Å", "energy_meV_per_magnetic_atom": -7.2}, {"order": "the ground state's order (spins opposed in all of the Mn–Pu pairs at 3.98 Å and all at 6.97 Å)", "energy_meV_per_magnetic_atom": -7.2}, {"order": "parallel spins", "energy_meV_per_magnetic_atom": 0}, {"order": "spins opposed in none of the Mn–Pu pairs at 3.98 Å and all at 6.97 Å", "energy_meV_per_magnetic_atom": 0.4}]}, "structure": {"cell": {"a": 7.969, "c": 19.742}, "sites": [["Na", "3a", 0, 0, 0], ["Na", "9e", 0.5, 0, 0], ["Mn", "3b", 0, 0, 0.5], ["Pu", "9d", 0.5, 0, 0.5], ["S", "6c", 0, 0, 0.245], ["S", "18h", 0.1623, 0.8377, 0.5744]], "relaxed_in": "r²SCAN", "starting_structure": "a calculated one from the Alexandria database"}, "ground_state": {"method": "r²SCAN", "program": "dft", "energy_above_hull_meV_per_atom": 6}, "notes_on_the_results": {"notes": ["By their coarse meshes of k-points, the list's energies can be several meV off.", "The magnetic order is undecided, since the lowest states are too close to rank with confidence. One of them has opposed spins and no net moment, and the values are for another. Spins are opposed in all of the Mn–Pu pairs at 3.98 Å and in none of the Pu–Pu pairs at 3.98 Å.", "This is the lowest state found from 13 collinear starts. The list's distances and energies, per Mn or Pu atom, are from rougher runs with fewer k-points, on the structure relaxed from parallel spins. With the full k-points, and relaxed only where that promised a gain, this state lies 7.2 meV per Mn or Pu atom below parallel spins. Relaxing this order promised next to no gain, so its structure is the one to which the parallel start relaxed. The list leaves out further states, from +14.6 up.", "The Mn ions lie on a symmetry axis and, by a rough count from the net moment, may have their d level partly filled. Uniform strains that split it led to no clearly lower state, but no run started from a Jahn–Teller distortion that alternates from ion to ion. So r²SCAN could have missed a gap that needs such a distortion, or an order of the orbitals or charges.", "The ground state's Fermi level lies less than 0.1 eV below a gap of about 0.4 eV, with 1 hole between them for every 16 atoms. It is a half-metal, with its gap in the minority spin. r²SCAN puts the filled 5f levels of plutonium too high and the empty ones too low, which can close a gap, and then makes its magnetic order and spin polarisation unreliable.", "Spin–orbit coupling takes the ground state's density of states at the Fermi level from 0.50 to 0.61 per eV per atom."]}}